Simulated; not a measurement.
{"property": "capture of carriers at a defect's level", "host": "α-Al₂O₃", "formula": "Al2O3", "space_group": "R-3c", "defect": "Ga on a site of Al next to an interstitial Cu", "symbol": "Ga_Al–Cu_i", "level": "(+2/+1)", "method": "Every value is calculated by DFT, and not measured, in our plane-wave PAW DFT code. Each is under its method's name: the screened hybrid HSE06; DD-r²SCAN, which is r²SCAN with a share of 1/ε∞ = 0.322 of unscreened exact exchange; the middle-range hybrid HISS; or plain r²SCAN, whose gap is too narrow. The cell has 190 sites, on r²SCAN's lattice, with one mean-value k-point and smooth cutoffs centred on 510 eV (HSE06 and HISS) and 540 eV (DD-r²SCAN and r²SCAN). Each charge's start came from a search of many sites, shapes and spins in r²SCAN and HSE06, on an earlier build. HSE06 relaxed those starts. To find two states that a downhill path joins, one charge's structure is then given the other charge and relaxed. Each method relaxed both states at those spins, and followed each along the line through the minima, with closed shells kept unpolarised. Lower electronic states were searched for at both minima's structures, and not at the other points. The points take a looser SCF tolerance than the default, which moved a test's energy by under 0.2 meV. Where the carrier leaves its orbital on the defect, the difference of the two curves is extended as a straight line. Levels have Kumagai and Oba's correction (Phys. Rev. B 89, 195205), and count from that method's own band edges. The ions beyond the cell are added, as a second vibration that a point charge displaces, to the relaxation energies, Huang–Rhys factors, light, barriers and cross-sections. Cross-sections follow Alkauskas, Yan and Van de Walle (Phys. Rev. B 90, 075202), on each method's anharmonic curves. All take HSE06's electron–phonon coupling with the bands within 26 meV of the edge, uncorrected for the cell's charge, and a point charge's Sommerfeld factor at HSE06's harmonic mean mass. That analysis is by our own code. There is no spin–orbit coupling, dispersion term, vibrational entropy or narrowing of the gap by vibrations.", "lab_check": {"result": "This kind missed most of the marks that were set before it was compared with measurements. Only its levels passed. The figures are HSE06's, mostly for Si, Ge and GaN, and no gate oxide or silicon nitride was checked.", "levels": "Passed in HSE06 and DD-r²SCAN, and missed in the other two. 55 of 57 were found, and missed by 0.13 eV on average (10% of the gap), and by up to 0.67. DD-r²SCAN's missed by 0.13, HISS's by 0.18 and r²SCAN's by 0.28. Differences within a host missed by 0.14 eV, which is 90% of their mean size, though those over 0.2 eV had the right sign in 93% of pairs. The only three in oxides (Ga₂O₃ and ZnO) were all about 0.4 eV too shallow (34 to 71% of their depth). HSE06's gaps of GaN and AlN are 8% too narrow, and the other hybrids' 5 to 16% too wide. Oxides' gaps may be further off.", "relaxation_energies": "Missed. 20 were too large by 0.17 eV on average (53% of the measured mean), as an offset and not a factor, and the other hybrids' were larger still. In GaN about 0.07 eV of that comes from how the measured ones are defined. Changes within a host were good to 28%, and those over 0.1 eV had the right sign in 96% of pairs. Ten phonon energies were 37% too low, largely as they leave out the ions beyond the cell.", "light": "Missed. All 16 energies were too low, by 0.45 eV on average (17%; DD-r²SCAN's missed by 12% and HISS's by 11%) and by up to 1.3 in ZnO, though changes over 0.2 eV within a host all had the right sign. Ten widths in GaN were within 11% on average, but their order was unreliable.", "cross_sections": "Missed badly. 30 of 44 got a value. The 16 that release under three times their relaxation energy were off by a median factor of 10, and by up to 10⁵. The other 14 were off by a median factor of about 6,000, and by up to 10¹⁰ or more, nearly all too low, as were all 7 at attractive centres.", "barriers": "Missed. The cross-sections' own had a value for only 11, which missed by 0.02 eV on average, or as much as their size. Of the 16 classical barriers on the curves, 8 were under 0.1 eV, and the rest were 0.12 to 2.3 eV. So a high barrier or a small cross-section here doesn't show that the real capture is slow."}, "known_error": "A random sample, of 69 levels of 25 defects, was repeated in HSE06 in a cell about twice as large, at one k-point. In gaps over 2 eV the levels moved by 0.3% of the gap on average, the relaxation energies by 1.5% of their mean and the barriers by 5% of theirs. In narrower gaps those were 1.3%, 7% and 27%, the last mostly in a few cases. Cross-sections typically moved under twofold, but at worst by over 10⁵ (in Ge). By the later, fuller set of those repeats, about one in nine distances between the minima, and one in seven Huang–Rhys factors, moved by 10% or more. Searching 26 crossings in all coordinates changed their barriers by about 20% of their mean, and lowered 5 by over 0.1 eV. In a small cell, VASP's HSE06 repeated 172 sums of the two relaxation energies to 0.3% of their mean in the wider gaps, and to 0.5% in the narrower. In one more it ended in another electronic state, and was 55% higher. A barrier that rests on an extended curve is rough. Searching 61 defects again, with three times the random moves, found a lower state at 7 of their 183 stable charges (4%).", "definitions": "Q is the mass-weighted distance along the straight line from the higher charge's minimum (x = 0) to the lower's (x = 1). A charge's relaxation energy is its energy at the other's structure above its own minimum. Its phonon energy is from the cell's curvature along Q about that minimum, and its Huang–Rhys factor counts the phonons in its relaxation. A barrier on the curves is the least classical energy at which the two states meet, with the carrier at its band's edge. Tunnelling or a crossing off the line can make a real activation energy far lower, and a repulsive centre's field adds to it. Marcus's is (released − λ)²/4λ, for the mean relaxation energy λ, where the two are within twofold. A capture is inverted if it releases more than the final charge's relaxation energy. Light's energies are vertical ones, between the level and that band's edge. They're given where they lie in the gap and both charges keep the carrier on the defect, and don't show that it glows. A width is at half height, for a Gaussian. It takes one vibration along the line for all those in the cell, and so is narrower than they would give wherever soft and stiff ones both take part. A cross-section is for direct capture by many phonons alone, into one final structure, and is the coefficient over √(3kT/m), with the density-of-states mass. It leaves out capture through excited or hydrogen-like states, other vibrations, Auger capture and light, so a real one can be far larger. The carrier is taken to be in its band, though many oxides trap holes by themselves. A host's atom between the sites, with an empty site beside it, has sometimes just swung aside by about 1 Å, with its bonds whole. A small v is a vacancy.", "notes_with_values_in_HSE06_unless_they_name_another_method": ["Some of these results are doubtful; see the notes after them."], "band_gap_eV": {"HSE06": 8.11, "DD-r²SCAN": 10.15, "HISS": 9.45, "r²SCAN": 7.15}, "level_above_valence_band_eV": {"HSE06": 2.89, "DD-r²SCAN": 4.21, "HISS": 3.49, "r²SCAN": 2.16}, "distance_between_the_minima_u½Å": {"HSE06": 1.42, "DD-r²SCAN": 1.38, "HISS": 1.45, "r²SCAN": 1.35}, "longest_move_of_an_atom_Å": {"HSE06": 0.13, "DD-r²SCAN": 0.15, "HISS": 0.13, "r²SCAN": 0.15}, "part_of_each_relaxation_energy_from_ions_beyond_the_cell_eV": 0.39, "states": [{"charge": 2, "net_spin_μB": 1, "structure_in_HSE06": "One Cu lies between the sites, with 6 O at 1.93 to 2.07 Å and 2 Al at 2.25 to 2.26 Å. One Ga lies on a 6-fold site of Al, with 6 O at 1.85 to 2.14 Å. Those two atoms are 4.80 Å apart.", "relaxation_energy_eV": {"HSE06": 1.46, "DD-r²SCAN": 1.56, "HISS": 1.56, "r²SCAN": 1.34}, "phonon_energy_meV": {"HSE06": 68, "DD-r²SCAN": 73, "HISS": 70, "r²SCAN": 68}, "Huang_Rhys_factor": {"HSE06": 19.0, "DD-r²SCAN": 20.0, "HISS": 20.0, "r²SCAN": 17.0}}, {"charge": 1, "net_spin_μB": 0, "structure_in_HSE06": "One Cu lies between the sites, with 6 O at 2.05 to 2.07 Å and 2 Al at 2.18 to 2.20 Å. One Ga lies on a 6-fold site of Al, with 6 O at 1.86 to 2.12 Å. Those two atoms are 4.74 Å apart.", "relaxation_energy_eV": {"HSE06": 1.51, "DD-r²SCAN": 1.57, "HISS": 1.61, "r²SCAN": 1.4}, "phonon_energy_meV": {"HSE06": 68, "DD-r²SCAN": 72, "HISS": 69, "r²SCAN": 68}, "Huang_Rhys_factor": {"HSE06": 20.0, "DD-r²SCAN": 20.0, "HISS": 21.0, "r²SCAN": 18.0}}], "electron_capture": {"reaction": "Ga_Al–Cu_i(+2) + e⁻ → Ga_Al–Cu_i(+1)", "centre": "attractive", "energy_released_eV": {"HSE06": 5.23, "DD-r²SCAN": 5.94, "HISS": 5.96, "r²SCAN": 5.0}, "barrier_on_the_curves_eV": {"DD-r²SCAN": "over 2.5", "HISS": "over 2.5", "r²SCAN": "over 2.5"}, "Marcus's_barrier_eV": {"HSE06": 2.35, "DD-r²SCAN": "over 2.5", "HISS": "over 2.5", "r²SCAN": 2.4}, "emitted_light_eV": {"HSE06": 3.71, "DD-r²SCAN": 4.36, "HISS": 4.34, "r²SCAN": 3.6}, "its_width_at_0_K_eV": {"HSE06": 0.82, "DD-r²SCAN": 0.84, "HISS": 0.85, "r²SCAN": 0.78}, "absorbed_light_that_frees_the_carrier_eV": {"HSE06": 6.69, "DD-r²SCAN": 7.5, "HISS": 7.52, "r²SCAN": 6.33}, "doubts_on_the_cross_section": "In HSE06 the capture releases over three times its relaxation energy, where one vibration gives far too little, and other routes usually take over. The coupling is that of one of several orbitals of nearly the same energy, so the carrier's own may differ. An attractive centre often captures much faster through its hydrogen-like states.", "direct_multiphonon_cross_section_at_300_K_cm²": {"HSE06": "under 1e-24", "DD-r²SCAN": "under 1e-24", "HISS": "under 1e-24", "r²SCAN": "under 1e-24"}, "in_HSE06": {"coupling_eV_per_u½Å": 0.0086, "coupling_taken_at": "Ga_Al–Cu_i(+1)", "Sommerfeld_factor_at_300_K": 20.0}}, "hole_capture": {"reaction": "Ga_Al–Cu_i(+1) + h⁺ → Ga_Al–Cu_i(+2)", "centre": "repulsive", "energy_released_eV": {"HSE06": 2.89, "DD-r²SCAN": 4.21, "HISS": 3.49, "r²SCAN": 2.16}, "barrier_rests_on_an_extended_curve_in": "HSE06, DD-r²SCAN, HISS and r²SCAN", "Marcus's_barrier_eV": {"HSE06": 0.33, "DD-r²SCAN": 1.12, "HISS": 0.57, "r²SCAN": 0.11}, "emitted_light_eV": {"HSE06": 1.43, "DD-r²SCAN": 2.65, "HISS": 1.93, "r²SCAN": 0.82}, "its_width_at_0_K_eV": {"HSE06": 0.76, "DD-r²SCAN": 0.83, "HISS": 0.79}, "absorbed_light_that_frees_the_carrier_eV": {"HSE06": 4.4, "DD-r²SCAN": 5.78, "HISS": 5.1, "r²SCAN": 3.55}, "doubts_on_the_cross_section": "The coupling along the line is very weak, as it is where symmetry forbids it, so other vibrations, or a band just past the edge, may carry the capture.", "direct_multiphonon_cross_section_at_300_K_cm²": {"HSE06": "under 1e-24", "DD-r²SCAN": "under 1e-24", "HISS": "under 1e-24", "r²SCAN": 5.8e-24}, "in_HSE06": {"coupling_eV_per_u½Å": 0.0001, "coupling_taken_at": "Ga_Al–Cu_i(+2)", "Sommerfeld_factor_at_300_K": 0.0013}}, "agreement_between_methods": {"the_level_lies": {"in the gap's lower half": "HSE06, DD-r²SCAN, HISS and r²SCAN"}, "the_lower_barrier_on_the_curves_is": {"the hole's": "HSE06, DD-r²SCAN, HISS and r²SCAN"}, "the_electron's_capture_is": {"inverted": "HSE06, DD-r²SCAN, HISS and r²SCAN"}, "the_hole's_capture_is": {"inverted": "HSE06, DD-r²SCAN, HISS and r²SCAN"}, "range_of_λ_among_the_hybrids_as_percent_of_its_mean": 6}, "atoms_in_HSE06": {"orbital_that_takes_the_carrier": "By Löwdin's projections at x = 0.5 and one k-point, which can make like atoms differ, it has 67% on Cu1 (mostly d), 7% on O4 (mostly p), 7% on O6 (mostly p), 7% on O5 (mostly p) and 7% on O7 (mostly p), and 0% on the half of the atoms that is furthest from the defect.", "bonds_and_near_distances_that_change_most_Å_from_+2_to_+1": ["O6–Cu1 1.941 → 2.070", "O7–Cu1 1.946 → 2.070", "O4–Al1 2.069 → 1.946", "O6–Al2 2.071 → 1.949", "O4–Cu1 1.933 → 2.050", "O5–Cu1 1.937 → 2.050"], "columns": "atom | place at x = 0, in Å from the defect's middle | move to x = 1, in Å | moments at x = 0 and 1, in μB | Bader charges likewise", "nearest_atoms": ["Cu1 | 0.00 0.00 2.40 | 0.00 0.00 -0.01 | 0.70 0.00 | 1.11 0.55", "Ga1 | 0.00 0.00 -2.40 | 0.00 0.00 0.04 | 0.00 0.00 | 2.02 2.02", "O1 | -0.77 -1.56 -3.04 | 0.00 0.01 0.00 | 0.00 0.00 | -1.60 -1.60", "O2 | -0.96 1.45 -3.04 | 0.00 0.00 0.00 | 0.00 0.00 | -1.60 -1.60", "O3 | 1.73 0.11 -3.04 | -0.01 0.00 0.01 | 0.00 0.00 | -1.60 -1.60", "O4 | -0.75 1.42 1.33 | -0.03 0.10 -0.06 | 0.07 0.00 | -1.61 -1.67", "O5 | -0.86 -1.36 1.32 | -0.07 -0.08 -0.05 | 0.07 0.00 | -1.61 -1.67", "O6 | 0.75 -1.41 3.50 | 0.03 -0.10 0.07 | 0.07 0.00 | -1.61 -1.68", "O7 | 0.85 1.35 3.51 | 0.07 0.08 0.06 | 0.07 0.00 | -1.62 -1.68", "O8 | 1.70 -0.07 1.24 | 0.02 -0.01 0.02 | 0.00 0.00 | -1.67 -1.67", "O9 | -1.69 0.07 3.59 | -0.01 0.01 -0.02 | 0.00 0.00 | -1.67 -1.68", "O10 | 0.77 -1.30 -0.88 | -0.01 0.01 0.02 | 0.00 0.00 | -1.67 -1.66", "O11 | -1.49 -0.01 -0.86 | -0.01 0.00 0.00 | 0.00 0.00 | -1.67 -1.66", "O12 | 0.74 1.31 -0.88 | 0.00 -0.01 0.01 | 0.00 0.00 | -1.67 -1.66", "Al1 | 0.02 2.79 -0.02 | -0.02 -0.01 0.02 | 0.00 0.00 | 2.59 2.59", "Al2 | -0.02 -2.78 4.85 | 0.02 0.01 -0.02 | 0.00 0.00 | 2.59 2.59"]}, "curves_in_HSE06": {"columns": "x | Q in u½Å | the cell's energy in eV above its own minimum, of Ga_Al–Cu_i(+2) | of Ga_Al–Cu_i(+1). Brackets mark a point that the curve leaves out, as one charge's electrons are changing their state there or before it, and a dash one that wasn't obtained.", "points": ["-1.46 | -2.07 | 2.614 | 7.005", "-1.08 | -1.54 | 1.411 | 4.993", "-0.72 | -1.03 | 0.609 | 3.372", "-0.36 | -0.51 | 0.146 | 2.077", "0.00 | 0.00 | 0.000 | 1.120", "0.25 | 0.36 | 0.069 | 0.627", "0.50 | 0.71 | 0.274 | 0.278", "0.75 | 1.07 | 0.608 | 0.069", "1.00 | 1.42 | 1.063 | 0.000", "1.35 | 1.93 | (1.773) | 0.139", "1.74 | 2.48 | – | 0.602", "2.12 | 3.03 | – | 1.403", "2.53 | 3.60 | – | 2.604"]}, "host_crystal": {"primitive_cell_Å": ["-4.7596 0.0000 0.0000", "2.3798 -4.1219 0.0000", "-2.3798 1.3740 4.3321"], "supercell_matrix": [[-2, -3, -1], [0, 2, -1], [3, 0, -1]], "nearest_image_Å": 12.7, "means_over_directions_in_r²SCAN": {"optical_permittivity": 3.1, "static_permittivity": 10.1, "mean_longitudinal_optical_phonon_meV": 108}, "masses_of_one_band_and_valley_in_HSE06": {"electron": {"density_of_states": 0.38, "harmonic_mean": 0.38}, "hole": {"density_of_states": 2.1, "harmonic_mean": 0.9}}}, "notes_on_the_results": {"notes_with_values_in_HSE06_unless_they_name_another_method": ["In Ga_Al–Cu_i(+2) the parts have moved apart.", "In Ga_Al–Cu_i(+1) the parts have moved apart.", "When the lowest Ga_Al–Cu_i(+2) was given an electron, it relaxed to a state 0.08 eV above the lowest Ga_Al–Cu_i(+1), which is no longer the defect as it's named."]}, "run_times": ["HSE06 relaxation and search for lower electronic states in our DFT code, 4 runs (191 atoms): 22 to 53 s each on one H100.", "HSE06 in our DFT code: both charges' relaxations, the points of both curves, and the searches for lower electronic states (191 atoms): 154 s on one H100.", "HSE06 relaxation of the perfect supercell, and band edges in the primitive cell, in our DFT code (190 atoms): 22 s on one H200.", "HSE06 electron–phonon couplings with the band edges in our DFT code (191 atoms): 116 s on one H100.", "DD-r²SCAN in our DFT code: both charges' relaxations, the points of both curves, and the searches for lower electronic states (191 atoms): 264 s on one H100.", "DD-r²SCAN relaxation of the perfect supercell, and band edges in the primitive cell, in our DFT code (190 atoms): 14 s on one H200.", "HISS in our DFT code: both charges' relaxations, the points of both curves, and the searches for lower electronic states (191 atoms): 237 s on one H100.", "HISS relaxation of the perfect supercell, and band edges in the primitive cell, in our DFT code (190 atoms): 28 s on one H200.", "r²SCAN in our DFT code: both charges' relaxations, the points of both curves, and the searches for lower electronic states (191 atoms): 647 s on 32 vCPUs (Intel Xeon 6975P-C).", "r²SCAN relaxation of the perfect supercell, and band edges in the primitive cell, in our DFT code (190 atoms): 12 s on 32 vCPUs (AMD EPYC)."]}